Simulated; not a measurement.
{"formula": "Ag5IO6", "space_group": "R-3c", "property": "relaxed structure and ground state", "method": {"name": "PBEsol", "program": "dft", "in_general": "The crystal is relaxed with density functional theory in a plane-wave PAW code, using PBEsol, a GGA functional, with spin. DFT starts from a learned potential's guess (PET-MAD or PET-OMat) where that lies near the starting structure, and from the starting structure too where the guess goes far. A few collinear magnetic orders are tried wherever a moment survives, and the relaxation keeps the starting symmetry unless such an order lowers it. All this is at 0 K, for perfectly ordered crystals, without zero-point energy, spin–orbit coupling, a Hubbard U or long-range dispersion forces."}, "values": {"volume_Å3_per_atom": 13.35, "density_g_per_cm3": 7.9, "formation_energy_eV_per_atom": -0.179, "band_gap_eV": 0.09, "least_direct_gap_eV": 0.12, "magnetic_order": "none"}, "structure": {"cell": {"a": 5.836, "c": 32.582}, "sites": [["Ag", "12c", 0, 0, 0.1461], ["Ag", "18e", 0.2941, 0, 0.25], ["I", "6b", 0, 0, 0], ["O", "36f", 0.0605, 0.2972, 0.4665]], "relaxed_in": "PBEsol", "starting_structure": "a measured one from the Crystallography Open Database", "before_relaxation": {"space_group": "R-3c", "cell": {"a": 5.937, "c": 32.147}, "sites": [["Ag", "12c", 0, 0, 0.1555], ["Ag", "18e", 0.3046, 0, 0.25], ["I", "6b", 0, 0, 0], ["O", "36f", 0.033, 0.2779, 0.4659]]}}, "measured": ["Measured at an unlisted temperature: a = 5.937 Å and c = 32.147 Å (Kovalevskiy and Jansen, Zeitschrift für anorganische und allgemeine Chemie, 2006; COD 1509923). The relaxed volume is 2.1% smaller. In the measured cell, the relaxed fractional coordinates put the farthest atom 0.30 Å from its measured place."], "notes_on_the_results": {"notes": ["Relaxed Ag₅IO₆: space group R-3c, 24 atoms in the primitive cell, 13.35 Å³ per atom, 7.90 g/cm³", "Neighbours: Ag1 has 6 O (3 at 2.45 and 3 at 2.62 Å) and 3 Ag at 2.91 Å. Ag2 has 6 O (2 at 2.16, 2 at 2.75 and 2 at 2.81 Å, the nearest two 161° apart) and 4 Ag (2 at 2.91 and 2 at 2.97 Å). I has 6 O at 1.93 Å [IO₆ octahedron]. O has 1 I at 1.93 Å and 5 Ag (1 at 2.16 and 4 at 2.45 to 2.81 Å).", "DFT ends in this structure both from the starting structure and from a learned potential's guess.", "Formation energy: −0.179 eV per atom, from fcc Ag (space group Fm-3m), solid I₂ (space group Cmce) and O₂ molecules.", "Magnetism: no moments. No lower state came from starting with parallel or opposed spins.", "Band gap (PBEsol): 0.09 eV, indirect, from a point near k = (0, 0.33, 0.17) to Γ. The least direct gap is 0.12 eV, at Γ. Here k is in the reciprocal axes of the conventional cell."]}, "run_times": {"this_calculation": ["PBEsol single point, 10 runs (24 atoms): from 10 s (98 k-points, light settings) to 46 s (32 k-points, spin-polarised) on 4 vCPUs, summing to 4.7 min.", "PBEsol single point, 5 runs: from 7 s (24 atoms, 338 k-points) to 41 s (24 atoms, 64 k-points, spin-polarised, light settings) on 16 vCPUs, summing to 81 s.", "PBEsol relaxation (24 atoms, 196 k-points, 8 steps): 12 s on 16 vCPUs (AMD EPYC).", "PBEsol relaxation (24 atoms, 49 k-points, 6 steps): 42 s on 4 vCPUs (Intel Xeon).", "PBEsol single point with band energies, 2 runs (24 atoms, 196 k-points): 18 s (bands at 95 k-points) and 18 s (bands at 27 k-points) on 16 vCPUs.", "Together these used 56 vCPU-minutes."]}}